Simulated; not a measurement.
{"formula": "Nb3V5", "space_group": "Cmmm", "property": "magnetic ground state among collinear orders", "method": {"name": "r²SCAN", "program": "dft", "known_error": "On metals of V to Ni other than oxides and halides in our tests, it told rightly whether a magnet has a net moment or is an antiferromagnet in 82 of 96, made strong magnets' net moments 14% too large on average, and gave moments to 13 of 22 that have no magnetic order. Its competing phases and elements may have used any of our builds. Put on one zero, their energies agreed within 0.13 meV per atom in nine of ten, but about one magnetic run in fifty ended in another state."}, "notes": ["The moments are spins alone, and a site's is that within a sphere whose radius is about 0.4 of its atom's shortest bond.", "A label such as V1 counts that element's sites, in the structure's order.", "Plain r²SCAN's moments in the antiferromagnetic metals that we tested were about right where the measured ones are large, but 1 to 2 μB too high where those are about 2 μB or less. Plain r²SCAN also gives moments, small or large, to many metals that have no magnetic order."], "caution": "Some of these results are doubtful; see the notes after them.", "values": {"magnetic_order": "antiferromagnetic", "kind_of_order_is_decided_in_this_method": false, "net_moment_μB_per_formula_unit": 0.0, "site_moments_μB": {"V1": [0.37, -0.37], "V2": [0.67, -0.67]}, "list_of_orders": [{"order": "the ground state's order (spins opposed in half of the V1–V1 pairs at 2.75 Å and none of the V2–V2 pairs at 9.40 Å)", "energy_meV_per_magnetic_atom": -0.6}, {"order": "spins opposed in all of the V2–V3 pairs at 2.47 Å, none of the V1–V1 pairs at 2.75 Å and none of the V2–V2 pairs at 9.40 Å (0.5 μB on V)", "energy_meV_per_magnetic_atom": 0}, {"order": "spins opposed in half of the V1–V1 pairs at 2.75 Å and all of the V2–V2 pairs at 9.40 Å", "energy_meV_per_magnetic_atom": 0.6}]}, "structure": {"cell": {"a": 3.163, "b": 4.452, "c": 17.22}, "sites": [["Nb", "2a", 0, 0, 0], ["Nb", "4l", 0, 0.5, 0.1455], ["V", "2d", 0, 0, 0.5], ["V", "4k", 0, 0, 0.2759], ["V", "4l", 0, 0.5, 0.3875]], "relaxed_in": "r²SCAN", "starting_structure": "a calculated one from the Alexandria database"}, "ground_state": {"method": "r²SCAN", "program": "dft", "energy_above_hull_meV_per_atom": 86}, "notes_on_the_results": {"notes": ["By their coarse meshes of k-points, the list's energies can be several meV off.", "The magnetic order is undecided, since the lowest states are too close to rank with confidence. One of them has a net moment of 0.5 μB per formula unit, and the values are for another. Spins are opposed in half of the V1–V1 pairs at 2.73 Å and in half of the V2–V2 pairs at 2.73 Å. The spins form alternating (110) layers, 2.6 Å apart. DFT often gives a metal weak moments that the real one lacks, so this one's may not be real.", "This is the lowest state found from 31 collinear starts. The list's distances and energies, per magnetic atom, are from rougher runs with fewer k-points, on the structure relaxed from parallel spins. With the two compared states relaxed and with the full k-points, this state lies 2.3 meV per magnetic atom below the state that parallel spins led to. Some spins of a parallel start turned over by themselves, so there is no relaxed parallel state to compare with. The list leaves out further states, from +1.4 up. The atoms that count as magnetic here are 3/5 of the V."]}}